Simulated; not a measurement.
{"formula": "Sr3In11", "space_group": "Immm", "property": "surface energy and work function", "of": {"face": "(1 2 3)", "termination": "In, with In at 0.13 Å and 2 In at 0.50 Å beneath it as cut"}, "method": {"name": "r²SCAN on a slab", "program": "dft", "known_error": "In our r²SCAN tests, work functions were 0.2 eV too low on average and up to 0.7 (37 faces of 16 crystals), and five elements' mean surface energies within 21% of measurement; compounds' are untested."}, "notes": ["The surface stress is rough: in our test on one face of a metal, it went from 0.8 to 1.9 N/m with the mesh and the thickness.", "The cut breaks 14.7 Sr–In (3.51 to 3.93 Å) and 11.8 In–In (2.98 to 3.34 Å) bonds per nm², for the two new faces together.", "The slab is bare and stoichiometric. A learned potential (PET-OMat) chose its cut and starting positions, from which r²SCAN relaxed it. A reconstruction may have been missed, and no other thickness was tried."], "structure": {"cell": {"a": 4.894, "b": 11.352, "c": 14.349}, "sites": [["Sr", "2a", 0, 0, 0], ["Sr", "4i", 0, 0, 0.3138], ["In", "2d", 0.5, 0, 0.5], ["In", "4h", 0, 0.2, 0.5], ["In", "8l", 0, 0.2755, 0.1476], ["In", "8l", 0, 0.374, 0.341]], "relaxed_in": "r²SCAN", "starting_structure": "a calculated one from the Materials Project", "slab": {"atoms": 56, "thickness_A": 11.7, "surface_cell": {"a": 9.47, "b": 14.99, "gamma": 106.6}}}, "values": {"surface_energy_J_per_m2": 0.5, "work_function_eV": 3.77, "tensile_surface_stress_averaged_over_directions_N_per_m": 1.0, "outer_atoms_move_out_from_slab_middle_A": {"In": 0.03}}, "ground_state": {"method": "r²SCAN", "program": "dft", "energy_above_hull_meV_per_atom": 7, "magnetic_order": "none"}, "run_times": {"this_property": ["The learned potential PET-OMat, first guess at the structure, which DFT may not use (14 atoms): 8 s on 4 vCPUs (Intel Xeon).", "The learned potential PET-OMat, screening and relaxations of candidate slabs, 3 runs (at most 112 atoms): from 47 s (1 face) to 6.8 min (14 faces) on 16 vCPUs (AMD EPYC), summing to 8.7 min.", "r²SCAN relaxation in a fixed cell, 5 runs (cell with vacuum): from 85 s (28 atoms, 32 k-points, 5 steps) to 2.8 min (28 atoms, 32 k-points, 6 steps) on 16 vCPUs (AMD EPYC), summing to 11 min.", "r²SCAN single point, 9 runs: from 51 s (14 atoms, 576 k-points) to 2.3 min (28 atoms, 288 k-points) on 16 vCPUs (AMD EPYC), summing to 16 min.", "Together these used 9.7 vCPU-hours.", "These runs were for 5 cuts of its faces together."]}}